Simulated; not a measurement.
{"fragment": "HCHO", "formula": "CH2O", "face": "C49-TiSi₂(021)", "about": "Part of a network of reactions for the thermal atomic layer deposition of TiSi2 on itself. The slab was cut from the crystal at rev-vdW-DF2's lattice (a = 3.537, b = 13.585, c = 3.572 Å), and is 8.6 Å thick, with its lowest 56% of atoms held and Si outermost. In rev-vdW-DF2 it had the lowest surface energy, by only 0.1%, of 34 endings of 9 low-index faces that aren't polar, each in its smallest cell, at chemical potentials midway between those of the film's equilibria with its two neighbouring solids. In rev-vdW-DF2's tests of this slab with Cl, CO and an adatom, a finer k-mesh than the energies' moved an energy of adsorption by up to 0.010 eV (0.7%), a wider cell (where the site was the same) by 0.01 eV (0.8%), and more held layers by 0.04 eV (3.3%), where the percentages are of those energies' mean size. By rev-vdW-DF2's static energies this ending would take up more Si even at the film's Si-poor limit, so a lone fragment here binds to a face that would probably be partly covered. The solid TiSi2 of a cycle's reactions is the usual form, against which this one's static energy is -0.015 eV an atom in rev-vdW-DF2. The film is taken to be this form of the crystal, though it may grow in another, or be amorphous.", "method": "Plane-wave PAW DFT. rev-vdW-DF2 made the structures and vibrations, from starts that learned potentials proposed, and r²SCAN+rVV10, optB88-vdW and RPBE are single points on those structures. optB88-vdW is close kin to rev-vdW-DF2, so their agreement shows little, and RPBE has no dispersion, so it binds large fragments too weakly. A star marks what is adsorbed. Each fragment is alone in its cell on a clean face, where a film that grows is crowded and rough. Energies are electronic, with no zero-point energy unless they say so. The slab is Ti30Si60, with its lowest 50 atoms held, in a cell of 1.36 nm² by 25 Å, with a dipole correction. Its k-mesh is 2×2 shifted for structures and 3×3 for energies, which are extrapolated from a Gaussian smearing of 0.2 eV. Each energy had a search for lower electronic states. rev-vdW-DF2's also tested for a magnet, and the other methods have spin only where it found one. Free molecules and solids were relaxed in rev-vdW-DF2 too, in cells and meshes of their own, and each method has one cutoff for them and the slab. Atoms count as bonded within 1.22 times the sum of their covalent radii plus 0.1 Å, and hollows of different stacking aren't told apart. Wavenumbers are with the slab held still, so by the reduced mass the stretch of a bond to one of its atoms is too low, by up to about half where that atom is much the lighter.", "search": "The learned potential PET-MAD relaxed 40 starts, which were made by docking it at random sites. It then tried 16 changes to the lowest. Another learned potential relaxed 96 more starts. DFT relaxed 5 of the proposed structures.", "known_errors": ["Against 9 binding energies of H, O and small molecules on Ru, Rh and Ir, derived from measurements, the mean absolute error was 0.33 eV (29% of the mean size) in rev-vdW-DF2, 0.49 (43%) in r²SCAN+rVV10, 0.33 (29%) in optB88-vdW and 0.29 (25%) in RPBE. In rev-vdW-DF2, all of them were too strong. RPBE's error is mostly that of NH₃ and two alkanes, which it binds too weakly or not at all. In rev-vdW-DF2, 7 differences between them of over 0.2 eV (0.61 on average) were 25% off, and 100% had the right sign. So rev-vdW-DF2 missed our pass mark (0.2 eV and 25%, with differences under 50% off and 85% right in sign). Trends between faces are barely tested. No measured case had a halogen, a precursor or a large ligand, or was on Mo or a compound.", "A random 75 early fragments were searched again, about three times as hard and from another seed. In rev-vdW-DF2 that found a state over 0.1 eV lower (3% of a mean formation energy) in 6 of them, by at most 0.8 eV. The larger ones among them had had about 50 to 65 starts on PET-MAD, where later ones have 112."], "adsorption_energy_eV": {"reaction": "HCHO(g) → HCHO*", "rev-vdW-DF2": -1.91, "r²SCAN+rVV10": -2.12, "optB88-vdW": -1.96, "RPBE": -1.13, "range": "0.99 eV, 56% of their mean size (0.21 eV without RPBE)", "signs": "agree"}, "formation_energy_eV": {"reaction": "CH4(g) + H2O(g) → HCHO* + 2 H2(g)", "rev-vdW-DF2": 0.43, "r²SCAN+rVV10": 0.5, "optB88-vdW": 0.31, "RPBE": 1.24, "range": "0.93 eV, 150% of their mean size (0.19 eV without RPBE)", "signs": "agree"}, "desorption": {"about": "Whole, by detailed balance with an ideal gas, assuming that every collision sticks with no barrier, on 15 sites a nm². It may react sooner. The adsorbate's atoms vibrate harmonically on a rigid slab, with imaginary modes and those under 50 cm⁻¹ raised to that, which understates the entropy of what is loosely bound.", "°C": [200, 300, 400], "rev-vdW-DF2_zero_point_change_on_adsorbing_eV": 0.11, "free_energy_of_adsorption_at_10_Pa_eV": {"rev-vdW-DF2": [-0.56, -0.29, -0.03], "r²SCAN+rVV10": [-0.76, -0.5, -0.23], "optB88-vdW": [-0.6, -0.34, -0.07], "RPBE": [0.22, 0.49, 0.75]}, "log10_rate_constant_per_s": {"rev-vdW-DF2": [-1.8, 1.5, 3.9], "r²SCAN+rVV10": [-4.0, -0.2, 2.3], "optB88-vdW": [-2.3, 1.2, 3.5], "RPBE": [6.5, 8.4, 9.7], "range": [10.5, 8.6, 7.4], "range_without_RPBE": [2.2, 1.7, 1.6]}}, "in_rev-vdW-DF2": {"bonded": "C to 1 Si; O to 2 Ti", "bonds_to_the_slab_Å": {"C1–Si(s)": [1.93], "O4–Ti(s)": [2.11, 2.11]}, "own_bonds_Å": {"C1–H2": 1.1, "C1–H3": 1.1, "C1–O4": 1.44}, "bader_charge_e": -1.2, "bader_charges_e": {"C1": -0.14, "H2": 0.03, "H3": 0.03, "O4": -1.13}, "work_function_eV": {"clean": 4.95, "with_it": 4.71}, "d_band_centre_of_the_bonded_atoms_when_clean_eV": 1.01, "largest_move_of_a_slab_atom_Å": 1.04, "wavenumbers_cm-1": "188 260 306 325 534 758 904 1155 1177 1407 2925 2987", "poses_and_their_eV_above_it_on_the_structures_mesh": [["C to 1 Si; O to 2 Ti", 0.0], ["C to 1 Si; O to 1 Ti", 0.01], ["C to 1 Si; O to 1 Si and 1 Ti", 0.34], ["C to 1 Si and 1 Ti; O to 2 Ti", 0.37], ["C to 1 Si; O to 1 Si and 1 Ti", 0.41]], "structure_Å": "C1 0.00 0.00 1.39; H2 -0.72 0.55 2.02; H3 0.64 -0.64 2.02; O4 -0.68 -0.79 0.40; Si(s) 0.97 1.12 0.16; Ti(s) 0.42 -1.99 -0.94; Ti(s) -2.03 0.14 -0.94"}, "notes_on_the_results": {"doubts": ["It moves an atom of the slab by 1.04 Å, so it doesn't simply lie on the face as that was cut."]}, "run_times": ["a search for a fragment's poses with the learned potential PET-MAD (94 atoms): 217 s on 16 vCPUs (AMD EPYC).", "relaxations with a learned potential, and not DFT (94 atoms): 17 s on one shared H100.", "rev-vdW-DF2 relaxation of a slab, 6 runs (90 to 94 atoms): 52 to 264 s each on 16 vCPUs (AMD EPYC, Intel Xeon).", "rev-vdW-DF2 single point on a slab, with a search for lower electronic states, 4 runs (90 to 94 atoms): 31 to 483 s each on 16 vCPUs (AMD EPYC, Intel Xeon).", "r²SCAN+rVV10 single point on a slab, with a search for lower electronic states, 2 runs (90 to 94 atoms): 119 to 344 s each on 16 vCPUs (AMD EPYC, Intel Xeon).", "optB88-vdW single point on a slab, with a search for lower electronic states, 2 runs (90 to 94 atoms): 33 to 57 s each on 16 vCPUs (AMD EPYC).", "RPBE single point on a slab, with a search for lower electronic states, 2 runs (90 to 94 atoms): 44 to 71 s each on 16 vCPUs (AMD EPYC, Intel Xeon).", "rev-vdW-DF2 force constants of an adsorbate by finite differences in the DFT code (94 atoms): 437 s on 16 vCPUs (AMD EPYC)."]}